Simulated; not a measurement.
{"material": "amorphous SiO₂/largely crystalline HfO₂ with an oxide layer of Nb, at 10.9×10¹⁴ cations/cm²", "family": "thinner and thicker dipole layers between amorphous silica and largely crystalline hafnia", "design": {"dopant": "Nb", "codopant": null, "share": 50, "cations": 12}, "added_cations_1e14_per_cm2": {"Nb": 10.88}, "method": "Learned potentials made this structure. NEP89 quenched the two films, and PET-MAD relaxed them, and then, with every mass set to 25 u, melted the middle of the stack at 5000 K, held it at 3200 K for 4.5 ps, cooled it to 1400 K in 9 ps and then to 100 K, and relaxed it. r²SCAN at 500 eV (PAW, Γ point, dipole correction) then relaxed it for up to 12 steps, towards 0.12 eV/Å. Atoms tagged 0 stayed where the potentials put them, and those tagged 2 moved as one body. The undoped stacks' and crystalline oxides' values were calculated beforehand in the DFT code, with the same PAW files. A threshold shift is the vacuum step of a blank, which is the same stack with a layer of HfO₂, less this stack's. The blank's layer has as many cations as this one. What HSE06 adds to the blank is taken from a blank with eight. No cell was tested for whether bonds still join the silica to the hafnia.", "check_against_measurements": "At this dose the method failed its check. With La, Al and Y, mean shifts from the blank were 0.37 V off, where predicting no shift gives 0.29, though the three came out in the measured order. From the stack with no layer, which wasn't the check's zero, they were 0.20 V off. The measured values were interpolated or scaled from other doses, and the other elements and quantities are unchecked at this one. No measured shift was compared for Nb.", "limits": "There is no silicon channel, gate metal or fixed charge, and the layer was put at the interface by hand. The potentials have no explicit long-range electrostatics. PET-MAD's energies favour large dipoles more than r²SCAN's do, so it probably exaggerates differences between layers. The slab's free faces can set its gap. The melt's height is fixed by an assumed volume for each oxide, which the added thickness mostly repeats.", "note": "This is one small glass. Its step scatters from glass to glass by 0.6 to 1.2 V, depending on the layer, so only the mean of many is a prediction. A state's shares are as the DFT code divides it among the atoms, and another division would give other shares.", "zero_of_the_shifts": "The blank only adds HfO₂ to HfO₂, which should shift nothing, yet its vacuum step lies 0.41 ± 0.05 V from that of the stack with no layer, for an unknown cause. So the zero of these shifts is unsure by about that much, and those from the blank were mostly more negative than the measured ones.", "threshold_shift_of_all_cells_V": {"mean": -0.447, "standard_error": 0.063, "cells": 127, "mean_from_the_stack_with_no_layer": -0.03}, "r2SCAN": {"vacuum_step_hafnia_less_silica_eV": -1.954, "slab_gap_eV": 3.184, "highest_filled_state_shares": {"Si": 0.02, "O": 0.96, "Hf": 0.0, "Nb": 0.02}, "lowest_empty_state_shares": {"Si": 0.0, "O": 0.33, "Hf": 0.05, "Nb": 0.63}, "threshold_shift_V": -0.628, "largest_force_left_eV_per_angstrom": 0.081, "dopants": {"Nb": {"effective_coordination_number": 4.71, "oxygen_bond_angstrom": 1.915, "share_of_its_oxygens_on_Si": 0.26, "share_of_its_oxygens_on_Hf": 0.36}}, "Si_O_Si_bridges": 42, "oxygens_on_one_Si": 12, "O_O_bonds": 0}, "structure_from_the_learned_potentials": {"cell_angstrom": [10.5, 10.5, 32.0], "elements": "Si O O O O O Si O O O O O Si Si O Si O O O Si O O O Si O Si Si Si O O Si Si O Si Si Si O O O Si Si O Si O O Si O O O O O Si O Si O O O O Si O Si O Si O O O O O O O O O O O O O O O Hf Hf O O O O O Hf Hf Hf Hf O O O O O O O Hf O Hf Hf O Hf O Hf Hf O O O O O Hf O O O O O O Hf O O O Hf O O Hf Hf O Hf O O Hf O Hf Hf O Hf O O O O O O Hf Hf O Nb O O O Nb O O O O O O Nb Nb O O O O Nb O O Nb O O O O O O Nb O Nb O O O O Nb O Nb Nb O O Nb", "tags": "110111110011111110000100100001110110001000001000001010101010001011100111111222121221212111212211212222212221112112122112121111122212212211122211111111111111111111111111111111111111111111", "positions_angstrom": [[9.084, 1.489, 11.843], [2.801, 10.313, 14.117], [5.498, 1.942, 8.045], [8.168, 7.767, 11.198], [8.342, 10.493, 11.82], [4.785, 1.043, 12.76], [2.543, 6.634, 9.712], [6.721, 5.532, 15.883], [8.62, 5.064, 6.946], [3.021, 6.167, 8.252], [2.594, 2.35, 12.158], [7.293, 5.161, 11.708], [7.637, 9.004, 12.117], [6.729, 3.728, 12.311], [3.498, 9.202, 11.625], [0.94, 5.59, 11.822], [8.149, 8.694, 13.63], [2.45, 4.68, 6.043], [6.457, 4.384, 8.274], [3.416, 8.642, 6.506], [3.221, 0.674, 7.685], [8.339, 5.88, 9.418], [1.993, 8.897, 7.302], [6.089, 3.212, 7.223], [1.642, 6.918, 12.458], [8.752, 9.887, 7.568], [2.376, 6.126, 6.737], [6.188, 8.374, 8.057], [5.011, 3.895, 6.22], [3.954, 1.54, 10.16], [4.827, 8.471, 10.916], [4.152, 2.11, 11.685], [9.232, 0.253, 6.268], [8.389, 6.156, 11.006], [0.893, 2.154, 15.938], [0.744, 7.982, 7.829], [3.233, 3.182, 8.038], [9.786, 8.64, 7.74], [1.259, 7.648, 9.376], [7.53, 5.58, 8.061], [8.826, 3.444, 6.847], [0.48, 1.343, 7.885], [0.002, 1.269, 6.326], [3.533, 9.895, 5.476], [3.938, 7.147, 10.43], [3.462, 3.5, 6.439], [7.404, 2.807, 6.375], [4.726, 8.61, 7.44], [8.807, 0.345, 8.887], [3.287, 2.171, 5.532], [7.452, 0.187, 17.425], [3.953, 1.818, 8.587], [10.347, 1.756, 12.872], [2.821, 0.724, 6.079], [0.926, 4.235, 12.688], [9.991, 2.781, 5.919], [5.279, 3.302, 11.6], [9.069, 2.975, 8.389], [6.161, 9.815, 16.892], [6.768, 6.92, 7.639], [9.789, 1.638, 8.946], [0.836, 6.633, 6.899], [1.22, 2.679, 12.991], [7.237, 9.408, 7.394], [5.987, 8.809, 12.061], [10.001, 1.802, 10.51], [7.887, 2.584, 12.012], [3.229, 7.18, 5.825], [1.272, 0.677, 5.565], [1.872, 5.378, 10.497], [3.25, 7.761, 14.373], [5.835, 8.707, 9.624], [3.711, 5.306, 22.912], [1.083, 5.064, 22.796], [6.066, 1.8, 22.39], [10.142, 5.341, 26.475], [2.085, 5.346, 26.514], [7.653, 3.598, 24.706], [1.035, 3.574, 18.949], [0.937, 0.091, 26.095], [6.246, 3.868, 20.568], [10.179, 3.59, 24.517], [2.086, 8.84, 26.514], [4.079, 5.309, 15.369], [4.886, 5.352, 26.456], [2.489, 1.663, 21.274], [3.517, 8.845, 24.979], [4.731, 4.558, 19.223], [2.306, 6.671, 19.369], [6.435, 8.246, 16.632], [4.888, 1.852, 26.457], [2.317, 9.679, 18.276], [10.179, 7.092, 24.518], [4.928, 7.097, 24.497], [3.584, 2.002, 22.898], [6.813, 0.076, 20.506], [8.77, 5.348, 25.002], [9.52, 3.388, 18.278], [8.769, 1.848, 25.002], [0.937, 7.093, 26.096], [7.655, 7.1, 24.706], [6.178, 0.1, 26.089], [4.887, 8.85, 26.453], [7.483, 2.056, 21.006], [0.938, 3.592, 26.096], [2.399, 0.092, 24.696], [4.927, 3.596, 24.501], [0.901, 3.006, 21.039], [6.458, 5.594, 18.455], [6.15, 8.385, 21.956], [6.179, 3.599, 26.089], [9.035, 1.863, 22.844], [8.748, 8.83, 22.957], [7.327, 5.35, 26.519], [3.848, 8.918, 22.863], [2.401, 3.596, 24.699], [10.142, 8.848, 26.474], [9.826, 10.457, 22.224], [4.007, 0.328, 20.628], [2.089, 1.842, 26.514], [5.175, 9.925, 18.169], [6.179, 7.1, 26.086], [6.133, 5.767, 22.427], [10.202, 7.136, 21.612], [7.727, 6.987, 22.314], [7.968, 4.504, 19.284], [9.813, 0.244, 18.252], [3.518, 1.845, 24.982], [7.33, 1.852, 26.524], [7.651, 0.102, 24.707], [4.988, 3.709, 22.354], [7.327, 8.851, 26.52], [3.517, 5.347, 24.982], [5.235, 10.299, 22.147], [2.398, 7.095, 24.695], [8.769, 8.851, 25.0], [8.291, 8.29, 18.503], [2.689, 4.764, 18.855], [8.759, 3.68, 20.946], [4.926, 0.098, 24.5], [10.147, 1.842, 26.47], [10.177, 0.088, 24.515], [4.512, 7.046, 22.152], [10.055, 3.706, 22.413], [2.997, 7.054, 17.564], [2.646, 6.53, 15.78], [9.364, 9.024, 20.515], [8.924, 7.033, 15.722], [0.484, 9.045, 13.404], [4.267, 0.818, 14.604], [3.703, 1.032, 16.714], [8.102, 6.288, 20.49], [0.64, 8.008, 18.723], [1.4, 3.126, 17.079], [4.328, 2.647, 14.836], [6.417, 3.895, 13.873], [1.029, 6.824, 22.768], [2.32, 8.654, 13.07], [9.879, 5.87, 11.54], [8.86, 5.345, 22.973], [2.349, 1.85, 19.192], [1.223, 5.611, 15.511], [3.562, 0.484, 18.412], [1.601, 2.492, 14.547], [8.965, 5.954, 18.138], [8.417, 2.033, 17.223], [0.492, 5.61, 19.651], [9.446, 9.792, 15.92], [5.692, 10.391, 15.444], [2.319, 7.298, 21.496], [9.155, 0.927, 20.573], [7.156, 2.828, 16.282], [9.649, 7.184, 19.571], [9.764, 2.133, 15.888], [0.618, 9.607, 17.227], [3.832, 3.4, 20.767], [4.261, 6.398, 20.159], [1.202, 0.231, 21.901], [0.953, 8.261, 15.964], [7.497, 6.716, 16.985], [4.939, 3.699, 17.424], [9.67, 8.475, 14.748], [8.3, 10.078, 19.328], [7.419, 2.37, 18.969], [1.231, 0.585, 16.315], [5.428, 4.029, 15.596]]}, "structure_after_r2SCAN": {"cell_angstrom": [10.5, 10.5, 32.0], "elements": "Si O O O O O Si O O O O O Si Si O Si O O O Si O O O Si O Si Si Si O O Si Si O Si Si Si O O O Si Si O Si O O Si O O O O O Si O Si O O O O Si O Si O Si O O O O O O O O O O O O O O O Hf Hf O O O O O Hf Hf Hf Hf O O O O O O O Hf O Hf Hf O Hf O Hf Hf O O O O O Hf O O O O O O Hf O O O Hf O O Hf Hf O Hf O O Hf O Hf Hf O Hf O O O O O O Hf Hf O Nb O O O Nb O O O O O O Nb Nb O O O O Nb O O Nb O O O O O O Nb O Nb O O O O Nb O Nb Nb O O Nb", "tags": "110111110011111110000100100001110110001000001000001010101010001011100111111222121221212111212211212222212221112112122112121111122212212211122211111111111111111111111111111111111111111111", "positions_angstrom": [[9.152, 1.492, 11.86], [2.911, 10.326, 14.142], [5.498, 1.942, 8.045], [8.23, 7.762, 11.226], [8.414, 10.493, 11.849], [4.851, 1.056, 12.754], [2.567, 6.654, 9.712], [6.915, 5.493, 15.933], [8.62, 5.064, 6.946], [3.021, 6.167, 8.252], [2.676, 2.404, 12.171], [7.361, 5.157, 11.705], [7.706, 9.003, 12.14], [6.804, 3.731, 12.309], [3.557, 9.233, 11.636], [0.997, 5.613, 11.844], [8.228, 8.698, 13.657], [2.45, 4.68, 6.043], [6.457, 4.384, 8.274], [3.416, 8.642, 6.506], [3.221, 0.674, 7.685], [8.351, 5.898, 9.411], [1.993, 8.897, 7.302], [6.089, 3.212, 7.223], [1.678, 6.942, 12.502], [8.752, 9.887, 7.568], [2.376, 6.126, 6.737], [6.188, 8.374, 8.057], [5.011, 3.895, 6.22], [3.982, 1.554, 10.166], [4.875, 8.486, 10.924], [4.218, 2.127, 11.684], [9.232, 0.253, 6.268], [8.445, 6.156, 10.997], [1.042, 2.182, 15.967], [0.744, 7.982, 7.829], [3.233, 3.182, 8.038], [9.786, 8.64, 7.74], [1.271, 7.651, 9.378], [7.53, 5.58, 8.061], [8.826, 3.444, 6.847], [0.48, 1.343, 7.885], [0.002, 1.269, 6.326], [3.533, 9.895, 5.476], [3.961, 7.178, 10.432], [3.462, 3.5, 6.439], [7.404, 2.807, 6.375], [4.726, 8.61, 7.44], [8.807, 0.345, 8.887], [3.287, 2.171, 5.532], [7.61, 0.174, 17.434], [3.953, 1.818, 8.587], [10.433, 1.774, 12.868], [2.821, 0.724, 6.079], [0.985, 4.267, 12.728], [9.991, 2.781, 5.919], [5.356, 3.31, 11.602], [9.069, 2.975, 8.389], [6.318, 9.81, 16.888], [6.768, 6.92, 7.639], [9.789, 1.638, 8.946], [0.836, 6.633, 6.899], [1.297, 2.71, 13.005], [7.237, 9.408, 7.394], [6.053, 8.813, 12.064], [10.03, 1.799, 10.507], [7.953, 2.577, 12.047], [3.229, 7.18, 5.825], [1.272, 0.677, 5.565], [1.934, 5.4, 10.528], [3.38, 7.773, 14.347], [5.863, 8.716, 9.626], [3.942, 5.287, 22.941], [1.302, 5.05, 22.851], [6.284, 1.783, 22.426], [10.392, 5.316, 26.51], [2.335, 5.322, 26.55], [7.903, 3.574, 24.742], [1.22, 3.595, 18.965], [1.187, 0.066, 26.13], [6.456, 3.852, 20.603], [10.429, 3.565, 24.553], [2.336, 8.815, 26.55], [4.26, 5.347, 15.413], [5.136, 5.328, 26.492], [2.709, 1.681, 21.283], [3.767, 8.82, 25.015], [4.937, 4.551, 19.257], [2.519, 6.672, 19.393], [6.598, 8.236, 16.655], [5.138, 1.827, 26.493], [2.472, 9.723, 18.284], [10.429, 7.068, 24.554], [5.178, 7.072, 24.533], [3.796, 1.974, 22.926], [6.991, 0.068, 20.53], [9.02, 5.323, 25.038], [9.698, 3.387, 18.32], [9.019, 1.823, 25.037], [1.187, 7.068, 26.132], [7.905, 7.075, 24.742], [6.428, 0.076, 26.125], [5.136, 8.825, 26.489], [7.689, 2.04, 21.036], [1.188, 3.567, 26.132], [2.649, 0.068, 24.732], [5.176, 3.571, 24.537], [1.115, 3.026, 21.059], [6.654, 5.588, 18.5], [6.375, 8.371, 21.979], [6.429, 3.574, 26.125], [9.267, 1.837, 22.873], [9.004, 8.804, 22.999], [7.576, 5.325, 26.554], [4.076, 8.901, 22.89], [2.651, 3.571, 24.735], [10.392, 8.824, 26.509], [10.045, 10.439, 22.239], [4.196, 0.326, 20.647], [2.338, 1.817, 26.55], [5.326, 9.929, 18.161], [6.429, 7.075, 26.122], [6.361, 5.754, 22.448], [10.427, 7.12, 21.613], [7.95, 6.977, 22.349], [8.174, 4.509, 19.334], [9.978, 0.233, 18.282], [3.768, 1.82, 25.018], [7.579, 1.827, 26.56], [7.901, 0.077, 24.743], [5.205, 3.696, 22.385], [7.576, 8.826, 26.556], [3.767, 5.322, 25.017], [5.429, 10.297, 22.16], [2.648, 7.07, 24.73], [9.019, 8.826, 25.036], [8.466, 8.285, 18.518], [2.894, 4.772, 18.9], [8.966, 3.661, 20.984], [5.176, 0.073, 24.536], [10.396, 1.817, 26.506], [10.427, 0.064, 24.551], [4.74, 7.03, 22.17], [10.271, 3.686, 22.441], [3.166, 7.089, 17.582], [2.82, 6.569, 15.792], [9.513, 8.998, 20.543], [9.094, 7.049, 15.756], [0.57, 9.107, 13.418], [4.398, 0.815, 14.616], [3.84, 1.005, 16.69], [8.321, 6.273, 20.526], [0.83, 8.031, 18.758], [1.58, 3.156, 17.094], [4.463, 2.642, 14.877], [6.508, 3.922, 13.874], [1.239, 6.812, 22.795], [2.397, 8.678, 13.088], [9.94, 5.864, 11.513], [9.096, 5.332, 23.006], [2.547, 1.884, 19.202], [1.411, 5.629, 15.546], [3.737, 0.516, 18.407], [1.706, 2.506, 14.551], [9.157, 5.956, 18.16], [8.56, 2.037, 17.243], [0.684, 5.62, 19.651], [9.588, 9.813, 15.937], [5.841, 10.383, 15.438], [2.542, 7.276, 21.532], [9.336, 0.894, 20.592], [7.298, 2.815, 16.293], [9.847, 7.18, 19.583], [9.914, 2.166, 15.93], [0.786, 9.615, 17.242], [4.041, 3.39, 20.808], [4.476, 6.401, 20.176], [1.404, 0.248, 21.914], [1.104, 8.283, 15.968], [7.672, 6.712, 17.011], [5.112, 3.691, 17.464], [9.772, 8.506, 14.751], [8.467, 10.063, 19.338], [7.604, 2.35, 18.994], [1.37, 0.614, 16.344], [5.577, 4.038, 15.613]]}, "run_times": ["melt and quench of 2 cells with the learned potential PET-MAD, 64 runs (186 atoms): 3,165 to 6,610 s each on 4 vCPUs (AMD EPYC, Intel Xeon).", "r²SCAN relaxation, 128 runs (186 atoms): 113 to 1,153 s each on 16 vCPUs (AMD EPYC, Intel Xeon).", "HSE06 single point, 4 runs (186 atoms): 591 to 1,228 s each on 16 vCPUs (AMD EPYC, Intel Xeon)."]}